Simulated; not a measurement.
{"formula": "BaY2MgO5", "space_group": "Immm", "property": "infrared spectrum", "method": {"name": "r²SCAN, from the harmonic vibrations at Γ and the Born charges", "program": "dft", "known_error": "In our tests of r²SCAN on 200 measured infrared and Raman lines of 41 crystals, half of the frequencies were within 1.6% and nine in ten within 7%, soft ones worst, but no intensity was compared with a measurement."}, "notes": ["By symmetry, the optical modes are 3Ag + B1g + 2B2g + 3B3g, seen in Raman spectra alone; 5B1u + 5B2u + 4B3u, seen in infrared spectra alone; and Au, seen in neither.", "Only a few kinds of bond are examined in naming a mode's motion, so it may also stretch others.", "The lines are at their harmonic, transverse frequencies. Stability away from Γ wasn't calculated. Intensities are areas, averaged over directions and for a mole of the formula as it's written. A relative one has the largest as 100, and is null where symmetry forbids the line. Brackets give the direction of the field that is absorbed. Only the main shares of the kinetic energy are given.", "The remaining notes are on the crystal's structure and ground state.", "The gap in r²SCAN is typically 20 to 30% too narrow, by our tests."], "caution": "Some of these results are doubtful; see the notes after them.", "structure": {"cell": {"a": 3.769, "b": 5.78, "c": 11.361}, "sites": [["Ba", "2a", 0, 0, 0], ["Y", "4j", 0.5, 0, 0.2953], ["Mg", "2c", 0.5, 0.5, 0], ["O", "2d", 0.5, 0, 0.5], ["O", "8l", 0, 0.2398, 0.3514]], "relaxed_in": "r²SCAN", "starting_structure": "a calculated one, made by putting other elements into a structure from the Materials Project or the Crystallography Open Database and relaxing it with the learned potential PET-OMat"}, "values": {"infrared_active_lines": 14, "strongest_line_cm-1": 296, "its_intensity_km_per_mol": 1711, "total_intensity_km_per_mol": 6830, "highest_polar_longitudinal_frequency_cm-1": 851, "lines": [{"frequency_cm-1": 58, "symmetry": "B3u (∥ a)", "relative_intensity": 5, "raman_active": false, "kinetic_energy": "Ba 67%, Y 22%"}, {"frequency_cm-1": 90, "symmetry": "B2u (∥ b)", "relative_intensity": 8, "raman_active": false, "kinetic_energy": "Ba 50%, Y 29%"}, {"frequency_cm-1": 114, "symmetry": "B1u (∥ c)", "relative_intensity": 7, "raman_active": false, "kinetic_energy": "Ba 66%"}, {"frequency_cm-1": 134, "symmetry": "B2u (∥ b)", "relative_intensity": 11, "raman_active": false, "kinetic_energy": "O 80%"}, {"frequency_cm-1": 158, "symmetry": "B2g", "relative_intensity": null, "raman_active": true, "kinetic_energy": "Y 100%"}, {"frequency_cm-1": 165, "symmetry": "B3g", "relative_intensity": null, "raman_active": true, "kinetic_energy": "O 97%"}, {"frequency_cm-1": 215, "symmetry": "B2u (∥ b)", "relative_intensity": 12, "raman_active": false, "kinetic_energy": "O 49%, Mg 38%"}, {"frequency_cm-1": 222, "symmetry": "B3u (∥ a)", "relative_intensity": 75, "raman_active": false, "kinetic_energy": "O 54%, Y 35%"}, {"frequency_cm-1": 231, "symmetry": "Au", "relative_intensity": null, "raman_active": false, "kinetic_energy": "O 100%"}, {"frequency_cm-1": 232, "symmetry": "Ag", "relative_intensity": null, "raman_active": true, "kinetic_energy": "Y 100%"}, {"frequency_cm-1": 270, "symmetry": "B3g", "relative_intensity": null, "raman_active": true, "kinetic_energy": "Y 96%"}, {"frequency_cm-1": 296, "symmetry": "B1u (∥ c)", "relative_intensity": 100, "raman_active": false, "kinetic_energy": "Mg 49%, O 47%", "motion": "stretches Mg–O"}, {"frequency_cm-1": 307, "symmetry": "B2u (∥ b)", "relative_intensity": 96, "raman_active": false, "kinetic_energy": "O 45%, Mg 35%, Y 17%", "motion": "stretches Mg–O"}, {"frequency_cm-1": 323, "symmetry": "B2g", "relative_intensity": null, "raman_active": true, "kinetic_energy": "O 100%"}, {"frequency_cm-1": 334, "symmetry": "B1g", "relative_intensity": null, "raman_active": true, "kinetic_energy": "O 100%"}, {"frequency_cm-1": 358, "symmetry": "B1u (∥ c)", "relative_intensity": 26, "raman_active": false, "kinetic_energy": "Y 38%, Mg 36%, O 26%"}, {"frequency_cm-1": 376, "symmetry": "B3u (∥ a)", "relative_intensity": 25, "raman_active": false, "kinetic_energy": "O 53%, Mg 47%"}, {"frequency_cm-1": 397, "symmetry": "B1u (∥ c)", "relative_intensity": 7, "raman_active": false, "kinetic_energy": "O 97%"}, {"frequency_cm-1": 424, "symmetry": "B2u (∥ b)", "relative_intensity": 8, "raman_active": false, "kinetic_energy": "O 95%"}, {"frequency_cm-1": 426, "symmetry": "B3g", "relative_intensity": null, "raman_active": true, "kinetic_energy": "O 99%", "motion": "stretches Mg–O"}, {"frequency_cm-1": 434, "symmetry": "Ag", "relative_intensity": null, "raman_active": true, "kinetic_energy": "O 100%"}, {"frequency_cm-1": 530, "symmetry": "Ag", "relative_intensity": null, "raman_active": true, "kinetic_energy": "O 100%", "motion": "stretches Mg–O"}, {"frequency_cm-1": 596, "symmetry": "B1u (∥ c)", "relative_intensity": 0, "raman_active": false, "kinetic_energy": "O 98%"}, {"frequency_cm-1": 827, "symmetry": "B3u (∥ a)", "relative_intensity": 17, "raman_active": false, "kinetic_energy": "O 65%, Mg 35%", "motion": "stretches Mg–O"}]}, "ground_state": {"method": "r²SCAN", "program": "dft", "energy_above_hull_meV_per_atom": 21, "magnetic_order": "none"}, "notes_on_the_results": {"notes": ["The second strongest line, at 307 cm⁻¹, is 96% as strong as the strongest, so a small error could make them change places.", "The Born charges, as means over directions and each element's atoms, are 2.82 for Ba, 3.58 for Y, 2.01 for Mg and −2.40 for O. A line's dipole needn't follow from the mean Born charges, since their principal values run from −3.04 to −1.92 for O."]}, "run_times": {"this_property": ["r²SCAN DFPT Γ-point phonons, permittivity and Born charges with their ground state (9 atoms, 64 k-points, further k-points of its own for the field's response): 16 s on 16 vCPUs (AMD EPYC)."]}}